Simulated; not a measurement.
{"subject": "Diffusion of Sb along the Σ3 (112)[1-10] symmetric tilt boundary of Mo (bcc)", "series": ["Solutes and the host's own atoms diffusing along the Σ3 (112)[1-10] symmetric tilt boundary of Mo (bcc), in which the moving element changes", "Diffusion of Sb along grain boundaries of Mo (bcc), in which the boundary changes", "Diffusion of Sb along the Σ3 (112)[1-10] symmetric tilt boundary of metals, in which the host changes"], "method": "Plane-wave PAW r²SCAN, at a cutoff of 450 eV, with no spin–orbit coupling, zero-point energy, tunnelling or entropy. The periodic cell has 120 sites and one defect, 8.9 Å from its images. Its size is fixed, as are the atoms at its second boundary, 12.9 Å away. The perfect crystal's cell has 128 sites, and meshes that are about as dense. A learned potential proposed the defect's forms and the hops between them, some of several atoms at once, within about 4.5 Å of the boundary. An optimiser of ours then relaxed on r²SCAN's forces the forms that might be lowest, and the forms and saddles of the lowest routes, aiming at 0.03 eV/Å, on 6 k-points and with a Gaussian smearing of 0.25 eV. Those runs had no spin. It passed by those of the host's hops that the potential, corrected by the case's DFT results, put about 0.3 eV or more under their route's top. Hops in which atoms pass from site to site in a ring round the cell were left out. Each relaxed hop was traced from end to end, in steps that move no atom by more than about 1 Å, so a short one may have no points but its ends and its top. No frequencies were calculated. Each energy is a single point on 30 k-points, with a search for lower electronic states, extrapolated from a smearing of 0.15 eV. There the program solves a few k-points and interpolates to the rest, and the search's trials take a coarser mesh. The other methods are such single points on r²SCAN's deciding structures, on 30 k-points, scaled to their own volume of Mo: PBEsol (300 eV, lengths × 0.9932) and RPBE (300 eV, lengths × 1.008). Lengths, charges and moments are r²SCAN's. A route is a chain of hops that carries Sb on without end, at least partly along the named direction, and its migration barrier is its highest point over that defect's lowest form. A guest and its vacancy or extra atom travel together, within about half the cell's width, so routes on which they part are left out. Each activation energy counts from the lowest state in its own cell, so where the boundary binds the mover it can have a higher one than the crystal and still carry more. An activation energy adds the cost of forming that defect from the lowest state of Sb in the same cell, with the host's atoms taken from or given to the perfect crystal.", "known_errors": "In random cases without a gap, a second search, twice as hard and on another potential, changed the easiest direction's value by 0.03 eV on average (2% of the mean value), and by over 0.1 eV in 4 of 32, and the other direction's by 0.02 eV on average (1% of the mean value), and by over 0.1 eV in 3 of 32. In tests, mostly of metals' grain boundaries, a new search in a cell of about twice the area changed the easiest direction's value by 0.15 eV on average (8% of the mean value), and by over 0.1 eV in 7 of 12, and the other direction's by 0.13 eV on average (6% of the mean value), and by over 0.1 eV in 3 of 11. One ordered boundary or interface at 0 K isn't a real one, which is more disordered and has many routes.", "lab_check": "This sort missed its lab check, of activation energies in metals. Differences between guests in one metal were off by 0.41 eV, or 148% of their measured size. Differences between metals' self-diffusion were off by 0.50 eV, or 54% of their measured size. Most guests' measurements are of the triple product, which includes segregation, and were compared with the route's top over the guest in the perfect crystal. The median of three of our higher-energy boundaries stood for a polycrystal. Each was taken in its easiest direction, though a real polycrystal needs the harder ones too.", "clean_boundary": {"method": "r²SCAN", "crystal": "bcc", "sigma": 3, "disorientation_deg": 60.0, "energy_J_m2": 0.627, "excess_volume_A": 0.07, "work_of_separation_J_m2": 5.64, "roomiest_hole_radius_A": 1.95, "roomiest_hole_radius_in_the_bulk_A": 1.76, "repeat_in_coincidence_cells": 1, "found_by": "A search of 3,682 trials on interatomic potentials, ranked by the learned PET-MAD, varied the grains' slide, the boundary's number of atoms and its repeat, at the crystal's composition. r²SCAN relaxed the lowest candidates, and this is the lowest of those that ended soundly, or the simplest that ties with it."}, "in_the_perfect_crystal": [{"defect": "Sb on a site", "searched": {"PET-MAD": {"starts": 5, "forms": 1}, "r²SCAN": {"forms": 1}}, "forms": [{"form": "A", "Sb": {"neighbours_A": {"Mo": [2.79, 2.79, 2.79, 2.8, 2.8, 2.8, 2.8, 2.8, 3.15, 3.15, 3.15, 3.15, 3.15, 3.15]}, "next_atom_beyond_those_A": 4.47, "Voronoi_volume_A3": 16.5, "from_the_nearest_Mo_site_A": 0.0, "Bader_charge_e": -0.5}, "over_the_lowest_form_eV": {"r²SCAN": 0.0}}], "lowest_form_over_the_lowest_state_of_Sb_here_eV": {"r²SCAN": 0.0, "PBEsol": 0.0, "RPBE": 0.0}}, {"defect": "Sb in place of Mo, with one Mo vacancy", "searched": {"PET-MAD": {"starts": 25, "forms": 6, "paths": 13}, "r²SCAN": {"forms": 3, "paths": 3}}, "forms": [{"form": "A", "Sb": {"neighbours_A": {"Mo": [2.74, 2.74, 2.74, 2.87, 2.87, 2.87, 2.99, 3.0, 3.0, 3.0, 3.3, 3.3, 3.3]}, "next_atom_beyond_those_A": 4.23, "Voronoi_volume_A3": 18.6, "from_the_nearest_Mo_site_A": 0.27, "Bader_charge_e": -0.47}, "emptiest_Mo_site_before_it_was_emptied": {"neighbours_A": {"Mo": [2.73, 2.73, 2.73, 2.73, 2.73, 2.73, 2.73, 2.73, 3.15, 3.15, 3.15, 3.15, 3.15, 3.15]}, "next_atom_beyond_those_A": 4.46, "Voronoi_volume_A3": 15.6}, "nearest_atom_to_that_site_now_A": 2.46, "Sb_to_that_A": 2.46, "over_the_lowest_form_eV": {"r²SCAN": 0.0}}, {"form": "B", "Sb": {"neighbours_A": {"Mo": [2.79, 2.8, 2.8, 2.8, 2.8, 2.8, 2.81, 2.81, 3.13, 3.13, 3.14, 3.14, 3.17, 3.17]}, "next_atom_beyond_those_A": 4.46, "Voronoi_volume_A3": 16.5, "from_the_nearest_Mo_site_A": 0.02, "Bader_charge_e": -0.5}, "emptiest_Mo_site_before_it_was_emptied": {"neighbours_A": {"Mo": [2.73, 2.73, 2.73, 2.73, 2.73, 2.73, 2.73, 2.73, 3.15, 3.15, 3.15, 3.15, 3.15, 3.15]}, "next_atom_beyond_those_A": 4.46, "Voronoi_volume_A3": 15.6}, "nearest_atom_to_that_site_now_A": 2.68, "Sb_to_that_A": 4.43, "over_the_lowest_form_eV": {"r²SCAN": 0.73}}], "lowest_form_over_the_lowest_state_of_Sb_here_eV": {"r²SCAN": 2.29, "PBEsol": 2.25, "RPBE": 2.04}, "main_hops": [{"hop": 1, "between_forms": ["A", "A"], "atoms_that_move_A": [["Sb", 2.19]], "Sb_at_the_top": {"neighbours_A": {"Mo": [2.71, 2.71, 2.71, 2.71, 2.71, 2.71]}, "next_atom_beyond_those_A": 3.42, "Voronoi_volume_A3": 20.2, "Bader_charge_e": -0.32}, "top_over_its_two_ends_eV": {"r²SCAN": [0.67, 0.67]}, "top_over_the_lowest_form_eV": {"r²SCAN": 0.67}}, {"hop": 2, "between_forms": ["A", "B"], "atoms_that_move_A": [["Mo", 2.68]], "Mo_at_the_top": {"neighbours_A": {"Mo": [2.62, 2.68, 2.68, 2.7, 2.7, 2.79, 3.18, 3.18], "Sb": [3.1]}, "next_atom_beyond_those_A": 3.57, "Voronoi_volume_A3": 19.2, "Bader_charge_e": 0.12}, "top_over_its_two_ends_eV": {"r²SCAN": [1.89, 1.16]}, "top_over_the_lowest_form_eV": {"r²SCAN": 1.89}}], "lowest_route_in_any_direction": {"hops_in_a_repeat": 7, "repeat_A": 2.74, "highest_hop": 2, "migration_barrier_eV": {"r²SCAN": 1.89, "PBEsol": 1.77, "RPBE": 1.7}}}, {"defect": "Sb as an interstitial, or on a site beside an interstitial Mo atom", "not_calculated": "The learned potential put this defect's forms, and any routes that it found, over 1 eV above another's."}], "at_the_boundary": [{"defect": "Sb on a site", "searched": {"PET-MAD": {"starts": 20, "forms": 4}, "r²SCAN": {"forms": 3}}, "forms": [{"form": "A", "Sb": {"height_A": 0.0, "neighbours_A": {"Mo": [2.79, 2.79, 2.8, 2.83, 2.83, 2.83, 2.84, 2.84, 3.14, 3.14, 3.15, 3.15, 3.25, 3.25]}, "next_atom_beyond_those_A": 4.44, "Voronoi_volume_A3": 17.0, "from_the_nearest_Mo_site_A": 0.06, "Bader_charge_e": -0.51}, "over_the_lowest_form_eV": {"r²SCAN": 0.0}}], "lowest_form_over_the_lowest_state_of_Sb_here_eV": {"r²SCAN": 0.0, "PBEsol": 0.0, "RPBE": 0.0}}, {"defect": "Sb in place of Mo, with one Mo vacancy", "searched": {"PET-MAD": {"starts": 111, "forms": 83, "paths": 175}, "r²SCAN": {"forms": 11, "paths": 9, "further_tops_looked_at": 2}}, "forms": [{"form": "A", "Sb": {"height_A": 1.35, "neighbours_A": {"Mo": [2.71, 2.73, 2.78, 2.78, 2.86, 2.87, 2.99, 2.99, 3.01, 3.26, 3.33, 3.33]}, "next_atom_beyond_those_A": 3.61, "Voronoi_volume_A3": 18.9, "from_the_nearest_Mo_site_A": 0.26, "Bader_charge_e": -0.46}, "emptiest_Mo_site_before_it_was_emptied": {"height_A": 1.36, "neighbours_A": {"Mo": [2.69, 2.71, 2.71, 2.72, 2.73, 2.73, 2.77, 2.77, 3.13, 3.14, 3.14, 3.17, 3.17]}, "next_atom_beyond_those_A": 3.85, "Voronoi_volume_A3": 15.9}, "nearest_atom_to_that_site_now_A": 2.47, "Sb_to_that_A": 2.47, "over_the_lowest_form_eV": {"r²SCAN": 0.0}}, {"form": "B", "Sb": {"height_A": 1.26, "neighbours_A": {"Mo": [2.71, 2.71, 2.71, 2.88, 2.89, 2.91, 2.99, 3.0, 3.04, 3.28, 3.29]}, "next_atom_beyond_those_A": 3.55, "Voronoi_volume_A3": 19.2, "from_the_nearest_Mo_site_A": 0.61, "Bader_charge_e": -0.46}, "emptiest_Mo_site_before_it_was_emptied": {"height_A": 1.36, "neighbours_A": {"Mo": [2.69, 2.71, 2.71, 2.72, 2.73, 2.73, 2.77, 2.77, 3.13, 3.14, 3.14, 3.17, 3.17]}, "next_atom_beyond_those_A": 3.85, "Voronoi_volume_A3": 15.9}, "nearest_atom_to_that_site_now_A": 2.13, "Sb_to_that_A": 2.13, "over_the_lowest_form_eV": {"r²SCAN": 0.02}}, {"form": "C", "Sb": {"height_A": 0.95, "neighbours_A": {"Mo": [2.74, 2.75, 2.79, 2.87, 2.92, 2.92, 3.0, 3.0, 3.09, 3.33, 3.33, 3.4]}, "next_atom_beyond_those_A": 3.51, "Voronoi_volume_A3": 19.7, "from_the_nearest_Mo_site_A": 0.42, "Bader_charge_e": -0.44}, "emptiest_Mo_site_before_it_was_emptied": {"height_A": 1.36, "neighbours_A": {"Mo": [2.69, 2.71, 2.71, 2.72, 2.73, 2.73, 2.77, 2.77, 3.13, 3.14, 3.14, 3.17, 3.17]}, "next_atom_beyond_those_A": 3.85, "Voronoi_volume_A3": 15.9}, "nearest_atom_to_that_site_now_A": 2.3, "Sb_to_that_A": 2.3, "over_the_lowest_form_eV": {"r²SCAN": 0.09}}, {"form": "D", "Sb": {"height_A": 2.46, "neighbours_A": {"Mo": [2.74, 2.75, 2.76, 2.84, 2.87, 2.87, 2.98, 3.01, 3.01, 3.04, 3.28, 3.3, 3.32]}, "next_atom_beyond_those_A": 4.18, "Voronoi_volume_A3": 18.6, "from_the_nearest_Mo_site_A": 0.28, "Bader_charge_e": -0.49}, "emptiest_Mo_site_before_it_was_emptied": {"height_A": 1.36, "neighbours_A": {"Mo": [2.69, 2.71, 2.71, 2.72, 2.73, 2.73, 2.77, 2.77, 3.13, 3.14, 3.14, 3.17, 3.17]}, "next_atom_beyond_those_A": 3.85, "Voronoi_volume_A3": 15.9}, "nearest_atom_to_that_site_now_A": 2.44, "Sb_to_that_A": 2.44, "over_the_lowest_form_eV": {"r²SCAN": 0.26}}, {"form": "E", "Sb": {"height_A": 1.47, "neighbours_A": {"Mo": [2.74, 2.74, 2.79, 2.83, 2.88, 2.92, 2.95, 2.95, 2.99, 3.07, 3.31, 3.37]}, "next_atom_beyond_those_A": 3.81, "Voronoi_volume_A3": 18.9, "from_the_nearest_Mo_site_A": 0.33, "Bader_charge_e": -0.49}, "emptiest_Mo_site_before_it_was_emptied": {"height_A": 2.61, "neighbours_A": {"Mo": [2.71, 2.71, 2.72, 2.73, 2.73, 2.73, 2.73, 2.76, 3.14, 3.14, 3.14, 3.14, 3.15, 3.19]}, "next_atom_beyond_those_A": 4.44, "Voronoi_volume_A3": 15.6}, "nearest_atom_to_that_site_now_A": 2.39, "Sb_to_that_A": 2.39, "over_the_lowest_form_eV": {"r²SCAN": 0.27}}, {"form": "F", "Sb": {"height_A": 1.3, "neighbours_A": {"Mo": [2.72, 2.79, 2.79, 2.79, 2.8, 2.83, 2.84, 2.84, 3.14, 3.14, 3.14, 3.14, 3.15]}, "next_atom_beyond_those_A": 3.76, "Voronoi_volume_A3": 16.8, "from_the_nearest_Mo_site_A": 0.07, "Bader_charge_e": -0.55}, "emptiest_Mo_site_before_it_was_emptied": {"height_A": 1.36, "neighbours_A": {"Mo": [2.69, 2.71, 2.71, 2.72, 2.73, 2.73, 2.77, 2.77, 3.13, 3.14, 3.14, 3.17, 3.17]}, "next_atom_beyond_those_A": 3.85, "Voronoi_volume_A3": 15.9}, "nearest_atom_to_that_site_now_A": 2.56, "Sb_to_that_A": 3.84, "over_the_lowest_form_eV": {"r²SCAN": 0.71}}, {"form": "G", "Sb": {"height_A": 2.59, "neighbours_A": {"Mo": [2.72, 2.73, 2.75, 2.86, 2.89, 2.89, 3.0, 3.0, 3.0, 3.02, 3.29, 3.3, 3.32]}, "next_atom_beyond_those_A": 4.2, "Voronoi_volume_A3": 18.6, "from_the_nearest_Mo_site_A": 0.28, "Bader_charge_e": -0.46}, "emptiest_Mo_site_before_it_was_emptied": {"height_A": 2.61, "neighbours_A": {"Mo": [2.71, 2.71, 2.72, 2.73, 2.73, 2.73, 2.73, 2.76, 3.14, 3.14, 3.14, 3.14, 3.15, 3.19]}, "next_atom_beyond_those_A": 4.44, "Voronoi_volume_A3": 15.6}, "nearest_atom_to_that_site_now_A": 2.45, "Sb_to_that_A": 2.45, "over_the_lowest_form_eV": {"r²SCAN": 0.71}}, {"form": "H", "Sb": {"height_A": 2.58, "neighbours_A": {"Mo": [2.77, 2.79, 2.8, 2.8, 2.81, 2.81, 2.81, 2.82, 3.1, 3.12, 3.13, 3.14, 3.17, 3.18]}, "next_atom_beyond_those_A": 4.45, "Voronoi_volume_A3": 16.5, "from_the_nearest_Mo_site_A": 0.05, "Bader_charge_e": -0.49}, "emptiest_Mo_site_before_it_was_emptied": {"height_A": 1.36, "neighbours_A": {"Mo": [2.69, 2.71, 2.71, 2.72, 2.73, 2.73, 2.77, 2.77, 3.13, 3.14, 3.14, 3.17, 3.17]}, "next_atom_beyond_those_A": 3.85, "Voronoi_volume_A3": 15.9}, "nearest_atom_to_that_site_now_A": 2.58, "Sb_to_that_A": 4.4, "over_the_lowest_form_eV": {"r²SCAN": 0.99}}], "lowest_form_over_the_lowest_state_of_Sb_here_eV": {"r²SCAN": 2.0, "PBEsol": 2.01, "RPBE": 1.8}, "main_hops": [{"hop": 1, "between_forms": ["B", "A"], "atoms_that_move_A": [["Sb", 1.87]], "Sb_at_the_top": {"height_A": 1.25, "neighbours_A": {"Mo": [2.69, 2.7, 2.72, 2.78, 2.78, 2.8, 3.02, 3.25, 3.25]}, "next_atom_beyond_those_A": 3.61, "Voronoi_volume_A3": 19.9, "Bader_charge_e": -0.41}, "top_over_its_two_ends_eV": {"r²SCAN": [0.19, 0.21]}, "top_over_the_lowest_form_eV": {"r²SCAN": 0.21}}, {"hop": 2, "between_forms": ["E", "D"], "atoms_that_move_A": [["Sb", 2.11]], "Sb_at_the_top": {"height_A": 1.93, "neighbours_A": {"Mo": [2.7, 2.7, 2.73, 2.73, 2.74, 2.75]}, "next_atom_beyond_those_A": 3.31, "Voronoi_volume_A3": 20.1, "Bader_charge_e": -0.38}, "top_over_its_two_ends_eV": {"r²SCAN": [0.54, 0.55]}, "top_over_the_lowest_form_eV": {"r²SCAN": 0.82}}, {"hop": 3, "between_forms": ["F", "A"], "atoms_that_move_A": [["Mo", 2.46]], "Mo_at_the_top": {"height_A": 0.18, "neighbours_A": {"Mo": [2.56, 2.57]}, "next_atom_beyond_those_A": 2.85, "Voronoi_volume_A3": 19.9, "Bader_charge_e": 0.16}, "top_over_its_two_ends_eV": {"r²SCAN": [0.99, 1.7]}, "top_over_the_lowest_form_eV": {"r²SCAN": 1.7}}, {"hop": 4, "between_forms": ["G", "H"], "atoms_that_move_A": [["Mo", 2.64]], "Mo_at_the_top": {"height_A": 2.1, "neighbours_A": {"Mo": [2.61, 2.69, 2.71, 2.71, 2.72, 2.75]}, "next_atom_beyond_those_A": 3.1, "Voronoi_volume_A3": 18.9, "Bader_charge_e": 0.1}, "top_over_its_two_ends_eV": {"r²SCAN": [1.3, 1.03]}, "top_over_the_lowest_form_eV": {"r²SCAN": 2.01}}], "lowest_route_along_[1-10]": {"hops_in_a_repeat": 12, "repeat_A": {"[1-10]": 4.46, "[11-1]": 0.0}, "highest_hop": 4, "migration_barrier_eV": {"r²SCAN": 2.01, "PBEsol": 1.89, "RPBE": 1.82}}, "lowest_route_along_[11-1]": {"hops_in_a_repeat": 5, "repeat_A": {"[1-10]": 0.0, "[11-1]": 2.73}, "highest_hop": 3, "migration_barrier_eV": {"r²SCAN": 1.7, "PBEsol": 1.56, "RPBE": 1.52}}}, {"defect": "Sb as an interstitial, or on a site beside an interstitial Mo atom", "not_calculated": "The learned potential put this defect's forms, and any routes that it found, over 1 eV above another's."}], "result": {"in the perfect crystal": {"carried_in_r²SCAN_by": "Sb in place of Mo, with one Mo vacancy", "activation_energy_eV": {"r²SCAN": 4.18, "PBEsol": 4.02, "RPBE": 3.74}}, "along [1-10]": {"carried_in_r²SCAN_by": "Sb in place of Mo, with one Mo vacancy", "activation_energy_eV": {"r²SCAN": 4.01, "PBEsol": 3.9, "RPBE": 3.62}}, "along [11-1]": {"carried_in_r²SCAN_by": "Sb in place of Mo, with one Mo vacancy", "activation_energy_eV": {"r²SCAN": 3.7, "PBEsol": 3.57, "RPBE": 3.32}}, "segregation_energy_eV_negative_if_bound": {"r²SCAN": -0.32, "PBEsol": -0.3, "RPBE": -0.31}, "easiest_top_over_the_lowest_state_in_the_perfect_crystal_eV": {"r²SCAN": 3.38, "PBEsol": 3.27, "RPBE": 3.01}, "easiest_direction_less_the_perfect_crystal_eV": {"r²SCAN": -0.48, "PBEsol": -0.45, "RPBE": -0.41}, "agreement": "The methods agree on the sign. In r²SCAN, PBEsol and RPBE the activation energy is lower along the boundary. They span 0.07 eV, or 15% of the largest.", "with_the_segregation_energy_counted": {"about": "That difference plus the segregation energy is the change in the activation energy of the flux of Sb, while it's dilute and in equilibrium with the perfect crystal. A strongly bound one soon fills its sites, and then gains less.", "easiest_direction_less_the_perfect_crystal_eV": {"r²SCAN": -0.8, "PBEsol": -0.74, "RPBE": -0.72}, "agreement": "The methods agree on the sign. In r²SCAN, PBEsol and RPBE that flux has a lower activation energy along the boundary. They span 0.08 eV, or 10% of the largest."}, "log10_rates": {"about": "The common logarithm of (kT/h) exp(−E/kT), per second, with that activation energy as E. The prefactor is assumed, and entropies and correlation are left out, so it may be off by a few powers of ten.", "at_100_C": {"easiest direction": {"r²SCAN": -37.1, "PBEsol": -35.3, "RPBE": -31.9, "spread": 5.2}, "perfect crystal": {"r²SCAN": -43.6, "PBEsol": -41.4, "RPBE": -37.6, "spread": 6.0}}, "at_400_C": {"easiest direction": {"r²SCAN": -14.6, "PBEsol": -13.6, "RPBE": -11.7, "spread": 2.9}, "perfect crystal": {"r²SCAN": -18.1, "PBEsol": -17.0, "RPBE": -14.9, "spread": 3.2}}}}, "structures": {"of": "Sb in place of Mo, with one Mo vacancy, at the boundary, relaxed in r²SCAN", "cell_A": [[8.9117, 0.0, 0.0], [4.4559, 8.186, 0.0], [0.0, 0.0, 25.8702]], "boundary_at_z_A": 12.94, "symbols": "Mo Mo Mo Mo Mo Mo Mo Mo Mo Mo Mo Mo Mo Mo Mo Mo Mo Mo Mo Mo Mo Mo Mo Mo Mo Mo Mo Mo Mo Mo Mo Mo Mo Mo Mo Mo Mo Mo Mo Mo Mo Mo Mo Mo Mo Mo Mo Mo Mo Mo Mo Mo Mo Mo Mo Mo Mo Mo Mo Mo Mo Mo Mo Mo Mo Mo Mo Mo Mo Mo Mo Mo Mo Mo Mo Mo Mo Mo Mo Mo Mo Mo Mo Mo Mo Mo Mo Mo Mo Mo Mo Mo Mo Mo Mo Mo Mo Mo Mo Mo Mo Mo Mo Mo Mo Mo Mo Mo Mo Mo Mo Mo Mo Mo Mo Mo Mo Mo Sb", "lowest_form_A": [[2.23, 0.47, 0.0], [0.0, 2.27, 1.36], [0.0, 2.27, 24.51], [6.68, 0.47, 0.0], [4.46, 2.27, 1.36], [4.46, 2.27, 24.51], [6.68, 3.2, 0.0], [4.46, 5.0, 1.36], [4.46, 5.0, 24.51], [6.68, 5.92, 0.0], [4.46, 7.73, 1.36], [4.46, 7.73, 24.51], [11.14, 3.2, 0.0], [8.91, 5.0, 1.36], [8.91, 5.0, 24.51], [11.14, 5.92, 0.0], [8.91, 7.73, 1.36], [8.91, 7.73, 24.51], [2.23, 1.38, 2.62], [-0.0, 0.46, 3.9], [2.23, 2.28, 5.18], [-0.0, 1.38, 6.46], [2.23, 0.48, 7.75], [-0.0, 2.29, 9.08], [2.26, 1.39, 10.31], [2.22, 2.28, 12.94], [-0.01, 0.45, 14.31], [2.22, 1.35, 15.56], [-0.0, 2.27, 16.83], [2.22, 0.45, 18.11], [-0.0, 1.35, 19.4], [2.22, 2.26, 20.69], [-0.0, 0.44, 21.97], [2.23, 1.37, 23.26], [6.68, 1.38, 2.62], [4.45, 0.45, 3.9], [6.68, 2.28, 5.18], [4.45, 1.37, 6.49], [6.68, 0.48, 7.75], [4.45, 2.3, 9.05], [6.64, 1.4, 10.31], [4.45, 0.54, 11.59], [6.68, 2.28, 12.94], [4.45, 0.42, 14.31], [6.68, 1.35, 15.56], [4.45, 2.26, 16.82], [6.68, 0.45, 18.11], [4.45, 1.36, 19.4], [6.68, 2.26, 20.69], [4.45, 0.44, 21.97], [6.68, 1.37, 23.26], [6.68, 4.1, 2.61], [4.45, 3.18, 3.9], [6.68, 5.01, 5.19], [4.45, 4.11, 6.49], [6.69, 3.21, 7.76], [4.45, 5.02, 9.05], [6.65, 4.12, 10.34], [4.45, 3.3, 11.58], [6.67, 4.98, 12.96], [4.45, 3.15, 14.27], [6.68, 4.08, 15.54], [4.45, 4.99, 16.79], [6.68, 3.18, 18.11], [4.45, 4.09, 19.4], [6.68, 4.99, 20.69], [4.45, 3.17, 21.97], [6.68, 4.1, 23.26], [6.68, 6.83, 2.61], [4.45, 5.9, 3.9], [6.68, 7.74, 5.18], [4.45, 6.83, 6.45], [6.69, 5.93, 7.76], [4.45, 7.71, 8.96], [6.67, 6.82, 10.36], [6.76, 7.69, 12.96], [4.45, 5.88, 14.19], [6.67, 6.8, 15.55], [4.45, 7.72, 16.81], [6.68, 5.91, 18.1], [4.45, 6.81, 19.4], [6.68, 7.72, 20.69], [4.45, 5.9, 21.97], [6.68, 6.83, 23.26], [11.14, 4.1, 2.61], [8.91, 3.18, 3.9], [11.14, 5.01, 5.19], [8.91, 4.09, 6.49], [11.13, 3.21, 7.76], [8.91, 5.03, 9.06], [11.17, 4.12, 10.34], [8.91, 3.21, 11.58], [11.14, 4.98, 12.96], [8.91, 3.2, 14.3], [11.14, 4.08, 15.54], [8.91, 5.0, 16.84], [11.14, 3.18, 18.11], [8.91, 4.08, 19.4], [11.14, 4.99, 20.69], [8.91, 3.17, 21.97], [11.14, 4.1, 23.26], [11.14, 6.83, 2.61], [8.91, 5.91, 3.91], [11.14, 7.74, 5.18], [8.91, 6.83, 6.48], [11.13, 5.92, 7.77], [8.91, 7.74, 9.06], [11.14, 6.82, 10.36], [8.91, 5.91, 11.57], [11.05, 7.69, 12.96], [8.9, 5.89, 14.3], [11.14, 6.8, 15.55], [8.91, 7.72, 16.83], [11.14, 5.91, 18.1], [8.91, 6.81, 19.4], [11.14, 7.72, 20.69], [8.91, 5.9, 21.97], [11.14, 6.83, 23.26], [-0.0, 0.2, 11.59]], "top_of_the_easiest_route_A": [[2.23, 0.47, 0.0], [0.0, 2.27, 1.36], [0.0, 2.27, 24.51], [6.68, 0.47, 0.0], [4.46, 2.27, 1.36], [4.46, 2.27, 24.51], [6.68, 3.2, 0.0], [4.46, 5.0, 1.36], [4.46, 5.0, 24.51], [6.68, 5.92, 0.0], [4.46, 7.73, 1.36], [4.46, 7.73, 24.51], [11.14, 3.2, 0.0], [8.91, 5.0, 1.36], [8.91, 5.0, 24.51], [11.14, 5.92, 0.0], [8.91, 7.73, 1.36], [8.91, 7.73, 24.51], [2.22, 1.38, 2.62], [-0.0, 0.46, 3.91], [2.23, 2.29, 5.19], [-0.0, 1.39, 6.46], [2.24, 0.49, 7.76], [-0.0, 2.33, 9.06], [2.27, 1.41, 10.3], [2.23, 2.22, 12.96], [-0.0, 0.4, 14.34], [2.23, 1.32, 15.56], [-0.0, 2.26, 16.83], [2.22, 0.43, 18.11], [-0.0, 1.34, 19.39], [2.23, 2.26, 20.69], [-0.0, 0.44, 21.97], [2.23, 1.36, 23.26], [6.68, 1.38, 2.62], [4.46, 0.46, 3.9], [6.68, 2.29, 5.19], [4.45, 1.38, 6.48], [6.67, 0.49, 7.76], [4.45, 2.32, 9.04], [6.64, 1.41, 10.3], [4.45, 0.51, 11.56], [6.67, 2.22, 12.96], [4.45, 0.41, 14.3], [6.67, 1.32, 15.56], [4.45, 2.24, 16.82], [6.68, 0.43, 18.11], [4.45, 1.34, 19.39], [6.68, 2.26, 20.69], [4.45, 0.44, 21.97], [6.68, 1.37, 23.26], [6.68, 4.11, 2.61], [4.45, 3.19, 3.9], [6.68, 5.02, 5.19], [4.46, 4.12, 6.49], [6.69, 3.23, 7.76], [4.45, 5.03, 9.08], [6.64, 4.14, 10.36], [4.45, 3.25, 11.6], [6.74, 4.88, 12.97], [4.45, 3.19, 14.28], [6.65, 4.06, 15.55], [4.45, 4.97, 16.82], [6.68, 3.16, 18.11], [4.45, 4.08, 19.39], [6.68, 4.99, 20.69], [4.45, 3.16, 21.97], [6.68, 4.09, 23.26], [6.68, 6.84, 2.62], [4.45, 5.91, 3.9], [6.68, 7.74, 5.19], [4.45, 6.85, 6.47], [6.69, 5.94, 7.78], [4.45, 7.74, 8.98], [6.64, 6.83, 10.38], [4.45, 6.01, 12.76], [6.76, 7.67, 12.98], [6.65, 6.76, 15.52], [4.45, 7.68, 16.8], [6.68, 5.9, 18.1], [4.46, 6.8, 19.4], [6.68, 7.71, 20.69], [4.45, 5.89, 21.96], [6.68, 6.82, 23.26], [11.14, 4.11, 2.62], [8.91, 3.19, 3.9], [11.14, 5.02, 5.19], [8.91, 4.11, 6.49], [11.13, 3.23, 7.76], [8.91, 5.06, 9.07], [11.18, 4.14, 10.36], [8.91, 3.27, 11.57], [11.07, 4.88, 12.97], [8.91, 3.14, 14.31], [11.16, 4.07, 15.55], [8.91, 4.97, 16.83], [11.14, 3.16, 18.11], [8.91, 4.07, 19.4], [11.14, 4.99, 20.69], [8.91, 3.16, 21.97], [11.14, 4.09, 23.26], [11.14, 6.84, 2.62], [8.91, 5.91, 3.91], [11.14, 7.74, 5.19], [8.91, 6.84, 6.48], [11.13, 5.94, 7.78], [8.91, 7.75, 9.05], [11.18, 6.83, 10.38], [8.91, 5.94, 11.57], [11.05, 7.67, 12.98], [8.91, 5.87, 14.32], [11.17, 6.76, 15.52], [8.91, 7.7, 16.83], [11.14, 5.9, 18.1], [8.91, 6.8, 19.39], [11.14, 7.71, 20.69], [8.91, 5.89, 21.97], [11.14, 6.82, 23.26], [-0.0, 0.43, 11.6]]}, "run_times": ["search for forms and paths on the learned potential PET-MAD, 14 runs (119 to 129 atoms): 2 to 2,402 s each on 8 vCPUs (AMD EPYC, Intel Xeon).", "search for forms and paths on the learned potential PET-MAD, 2 runs (119 to 121 atoms): 635 to 4,812 s each on 16 vCPUs (AMD EPYC).", "force constants on the learned potential PET-MAD, from which DFT's optimiser starts, 7 runs (119 to 120 atoms): 31 to 230 s each on 8 vCPUs (AMD EPYC).", "r²SCAN relaxations of forms, paths and saddles in the DFT code, 8 runs (119 to 120 atoms): 15 to 117 s each on one H100.", "r²SCAN single point, with a search for lower electronic states, in the DFT code, 18 runs (119 to 128 atoms): 34 to 49 s each on one H100.", "PBEsol stresses of the perfect crystal, for its lattice, in the DFT code (1 atoms): 5 s on 16 vCPUs (AMD EPYC).", "PBEsol single point, with a search for lower electronic states, in the DFT code, 8 runs (119 to 128 atoms): 20 to 37 s each on one H100.", "RPBE stresses of the perfect crystal, for its lattice, in the DFT code (1 atoms): 4 s on 16 vCPUs (AMD EPYC).", "RPBE single point, with a search for lower electronic states, in the DFT code, 8 runs (119 to 128 atoms): 16 to 24 s each on one H100.", "r²SCAN single point, with a search for lower electronic states, in the DFT code (120 atoms): 39 s on one H200.", "PBEsol single point, with a search for lower electronic states, in the DFT code (120 atoms): 22 s on one H200.", "RPBE single point, with a search for lower electronic states, in the DFT code (120 atoms): 23 s on one H200.", "r²SCAN relaxations of forms, paths and saddles in the DFT code, 7 runs (127 to 128 atoms): 372 to 1,111 s each on 8 vCPUs (AMD EPYC 9755).", "r²SCAN single point, with a search for lower electronic states, in the DFT code (128 atoms): 265 s on 16 vCPUs (AMD EPYC).", "PBEsol single point, with a search for lower electronic states, in the DFT code (128 atoms): 143 s on 16 vCPUs (AMD EPYC).", "RPBE single point, with a search for lower electronic states, in the DFT code (128 atoms): 108 s on 16 vCPUs (AMD EPYC)."]}